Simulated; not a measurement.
{"formula": "SrNiO3", "space_group": "P6_3mc", "property": "Pockels effect", "method": {"name": "r²SCAN perturbation theory for χ⁽²⁾ and the Raman tensors, and r²SCAN+U (U = 2.4 eV on Ni) for the Born charges and the vibrations at Γ, in a clamped cell at 0 K and at low optical frequency", "program": "The DFT code, with our own scripts for combining those by Veithen, Gonze and Ghosez's formula", "known_error": "In our tests on ten bulk crystals with gaps over 1.5 eV in r²SCAN, a main entry was typically 16% from the measured one and 0.6 to 1.3 times it, but three or four times off against films of AlN and GaN, and other entries were rougher."}, "notes": ["r is in Voigt's notation, with x along a and z along c. Symmetry gives the entries that aren't listed, and all change sign in the inverted crystal.", "Each largest value is over all polarisations of the light and directions of the field. The field's sense, which isn't given, is the one that makes r positive, and its parts' signs follow that.", "A field E changes the refractive index n by −n³rE/2.", "The remaining notes are on the crystal's structure and ground state.", "In a compound of low-spin Fe, Co or Ni without moments, the gap in r²SCAN+U can be too wide as well as too narrow."], "caution": "The crystal's structure or ground state is in some doubt; see the notes after the results.", "structure": {"cell": {"a": 5.386, "c": 4.765}, "sites": [["Sr", "2b", "1/3", "2/3", 0], ["Ni", "2a", 0, 0, 0.1888], ["O", "6c", 0.1532, 0.8468, 0.4371]], "relaxed_in": "r²SCAN+U (U = 2.4 eV on Ni)", "starting_structure": "a calculated one from the Alexandria database"}, "values": {"largest_r_pm_per_V": 3.58, "largest_n3r_pm_per_V": 81.0, "largest_n3r_over_the_permittivity_along_the_field_pm_per_V": 2.48, "of_the_largest_r": {"light_polarised": "along c", "field": "along c", "electrons_part_pm_per_V": 0.08, "ions_part_pm_per_V": 3.5, "clamped_permittivity_along_the_field": 35.0, "vibrations_that_give_most": [{"frequency_cm-1": 72, "part_pm_per_V": 2.88, "kinetic_energy": "55% on Sr, 25% on Ni and 20% on O"}, {"frequency_cm-1": 498, "part_pm_per_V": 0.72, "kinetic_energy": "55% on O and 45% on Ni"}]}, "of_the_largest_n3r_over_the_permittivity": {"light_polarised": "at θ = 8° from z, at any φ", "field": "at θ = 48° from z and at the light's φ", "refractive_index": 2.808, "r_pm_per_V": 2.51, "electrons_part_pm_per_V": 0.09, "ions_part_pm_per_V": 2.42, "clamped_permittivity_along_the_field": 22.4, "vibrations_that_give_most": [{"frequency_cm-1": 72, "part_pm_per_V": 1.93, "kinetic_energy": "55% on Sr, 25% on Ni and 20% on O"}, {"frequency_cm-1": 498, "part_pm_per_V": 0.48, "kinetic_energy": "55% on O and 45% on Ni"}]}, "r_pm_per_V": {"r33": 3.58, "r13": 3.24, "r51": 0.6}, "electrons_parts_pm_per_V": {"r33": 0.08, "r13": 0.32, "r51": 0.18}, "ions_parts_pm_per_V": {"r33": 3.5, "r13": 2.92, "r51": 0.42}, "refractive_indices_for_light_polarised": {"across c": 2.122, "along c": 2.829}}, "ground_state": {"method": "r²SCAN+U", "program": "dft", "energy_above_hull_meV_per_atom": 16, "magnetic_order": "none"}, "notes_on_the_results": {"notes": ["The electrons' response keeps r²SCAN's own gap, which is about 1.8 eV on its k-mesh, though a mesh can miss the band edges. The cell is clamped, as above its acoustic resonances, so the part that a piezoelectric strain adds is left out.", "The product n³r is largest for about the same light and field as r.", "The third order and the refractive indices are calculated without the U, so their gap is usually narrower than the ground state's, and the electrons' response may be too large. With the U the electrons' mean linear susceptibility is 4.57, against 4.67 without it, which by Miller's rule would multiply χ⁽²⁾ by about 0.94. The clamped permittivity has the U, and so can be under n². The tests that give the known error had no crystal that needs a U.", "The remaining notes are on the crystal's structure and ground state.", "The crystal lies 16 meV per atom above another structure of this formula, one from our own calculations in space group Pnma."]}, "run_times": {"this_property": ["r²SCAN DFPT Raman tensors and χ⁽²⁾ with their ground state (10 atoms, 5×5×5 k-mesh, further k-points of its own for the field's response): 32 s on 16 vCPUs (AMD EPYC).", "r²SCAN+U DFPT Γ-point phonons, permittivity and Born charges with their ground state (10 atoms, 150 k-points, 6×6×6 k-mesh for the field's response in a reduced basis, 10×10×10 k-mesh for the sum of the electric susceptibility): 4.0 min on 16 vCPUs (AMD EPYC).", "Together these used 73 vCPU-minutes."]}}